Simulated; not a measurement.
{"formula": "CuMgPt2O6", "space_group": "Cmmm", "property": "electric field gradients and quadrupole couplings", "method": {"name": "r²SCAN+U (U = 3 eV on Cu)", "program": "dft", "known_error": "In our tests on 74 crystals, none a known magnet or with a U, 83 quadrupole couplings lay typically 10% from the measured ones, but small ones can be far off, and in four salts with nearly degenerate d orbitals Fe's Mössbauer splittings were mostly 1.6 to 3 times too large."}, "notes": ["The gradients are for atoms at rest. Vzz is the tensor's principal value of largest size. A coupling is the size of eQVzz/h, for the isotope's tabulated quadrupole moment Q (Stone, IAEA, INDC(NDS)-0833, 2021). A site's number counts its element's sites in the structure's order.", "Spin–orbit coupling is left out, which can move the gradients at and beside Pt. In our tests it moved some heavy elements' by next to nothing, and Bi's in Bi₂Se₃ by over half.", "The gradients are those of the magnetic state, whose order, uneven filling of the orbitals or slight distortion can give a site a gradient or an asymmetry that the structure's symmetry forbids. Where it makes a site's atoms differ, the largest is given. An NQR line leaves out the hyperfine field of that order, which would split it.", "The remaining notes are on the crystal's structure and ground state.", "In our tests on ten oxides and oxychlorides of divalent Cu, the gap in r²SCAN with a U missed measured ones by 0.4 eV on average, and was from 1.0 too narrow to 0.4 too wide.", "r²SCAN+U can choose the wrong magnetic order, or give one to a crystal that really has none.", "Where Cu is beyond divalent, the gap and the moments can be false: r²SCAN with a U gave both to LaCuO₃, whose films are paramagnetic metals (Wang et al., arXiv:2504.07369, 2025)."], "caution": "Some of these results are doubtful; see the notes after them.", "structure": {"cell": {"a": 6.982, "b": 9.864, "c": 3.149}, "sites": [["Cu", "2a", 0, 0, 0], ["Mg", "2b", 0.5, 0, 0], ["Pt", "4f", 0.25, 0.25, 0.5], ["O", "4j", 0, 0.3542, 0.5], ["O", "8p", 0.2042, 0.1271, 0]], "relaxed_in": "r²SCAN+U (U = 3 eV on Cu)", "starting_structure": "a guess, made by putting other elements into another crystal's structure, and relaxing or resizing it with learned potentials"}, "values": {"sites": {"Cu": {"Vzz_1e21_V_per_m2": 1.34, "asymmetry": 0.91, "Vzz_axis": "along c", "isotope": "63Cu", "quadrupole_coupling_size_MHz": 7.15, "highest_NQR_line_MHz": 4.03}, "Mg": {"Vzz_1e21_V_per_m2": 2.28, "asymmetry": 0.26, "isotope": "25Mg", "quadrupole_coupling_size_MHz": 11.0, "highest_NQR_line_MHz": 3.25}, "Pt": {"Vzz_1e21_V_per_m2": null}, "O1": {"Vzz_1e21_V_per_m2": -13.8, "asymmetry": 0.6, "isotope": "17O", "quadrupole_coupling_size_MHz": 8.55, "highest_NQR_line_MHz": 2.42}, "O2": {"Vzz_1e21_V_per_m2": -12.6, "asymmetry": 0.38, "isotope": "17O", "quadrupole_coupling_size_MHz": 7.79, "highest_NQR_line_MHz": 2.28}}}, "ground_state": {"method": "r²SCAN+U", "program": "dft", "energy_above_hull_meV_per_atom": 0, "magnetic_order": "antiferromagnetic"}, "notes_on_the_results": {"notes": ["In 10²¹ V/m², Vzz comes out as +12.7 (asymmetry 0.76) at Pt. That isn't given as a value, since it's what is left of large parts that cancel, on which our codes have disagreed.", "By Löwdin's projections, Cu's d orbitals hold 9.32 electrons, and dxy + dx²−y² − (dxz + dyz)/2 − dz² is −0.52, with z along the axis of Vzz. These counts move charge from anions to cations, so they compare only between sites with like neighbours, and to about 0.03 electron. A positive imbalance makes Vzz more positive, but uneven p orbitals, which aren't counted, often outweigh it.", "Where the asymmetry is near 1, Vzz's sign and axis say little.", "The remaining notes are on the crystal's structure and ground state.", "The electrons with a U may settle in several states, and this is the lowest that a search found in this cell."]}, "run_times": {"this_property": ["r²SCAN+U single point with electric field gradients (20 atoms, 180 k-points, spin-polarised): 16 s on 16 vCPUs (AMD EPYC).", "r²SCAN+U single point (20 atoms, 180 k-points, spin-polarised): 23 s on 16 vCPUs (AMD EPYC).", "Together these used 10 vCPU-minutes."]}}